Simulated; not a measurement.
{"formula": "Na4LiOsO6", "space_group": "C2/m", "property": "a calculation that gave no result", "of": {"calculation": "magnetocrystalline anisotropy", "settings": {"functional": "r2SCAN", "self-consistent": false}}, "method": {"name": "magnetocrystalline anisotropy, for the crystal as relaxed in r²SCAN", "program": "dft"}, "notes": ["The remaining notes are on the crystal's structure and ground state.", "The magnetic orders were compared without spin–orbit coupling, which is strong on Os, and can change which is lowest.", "r²SCAN can choose the wrong magnetic order, or give one to a crystal that really has none."], "caution": "The crystal's structure or ground state is in some doubt; see the notes after the results.", "structure": {"cell": {"a": 5.603, "b": 9.629, "c": 5.528, "beta": 114.81}, "sites": [["Na", "4g", 0, 0.3201, 0], ["Na", "4h", 0, 0.1689, 0.5], ["Li", "2a", 0, 0, 0], ["Os", "2d", 0, 0.5, 0.5], ["O", "4i", 0.3072, 0, 0.6993], ["O", "8j", 0.2318, 0.362, 0.7339]], "relaxed_in": "r²SCAN", "starting_structure": "a calculated one, made by putting other elements into a structure from the Materials Project or the Crystallography Open Database and relaxing it with the learned potential PET-OMat"}, "ground_state": {"method": "r²SCAN", "program": "dft", "energy_above_hull_meV_per_atom": 7, "magnetic_order": "antiferromagnetic"}, "notes_on_the_results": {"notes": ["The anisotropy is not settled, since second variation couldn't be solved, and self-consistent runs alone aren't made for an order of so low a symmetry. The finest k-mesh has 75 points, with a smearing of 0.05 eV.", "The remaining notes are on the crystal's structure and ground state.", "Without a U, the gap in r²SCAN of a compound with moments on an open d shell can be several times too narrow."]}, "run_times": {"this_calculation": ["r²SCAN single point with force-theorem magnetic anisotropy, stopped by an error (24 atoms, 75 k-points, spin-polarised): 26 s on 16 vCPUs (AMD EPYC).", "r²SCAN single point (24 atoms, 75 k-points, spin-polarised): 20 s on 16 vCPUs (Intel Xeon).", "pymatgen, Ewald sums of magnetic dipoles: 1 s on 4 vCPUs (AMD EPYC).", "Together these used 12 vCPU-minutes."]}}